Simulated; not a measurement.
{"formula": "Y3ZnC", "space_group": "Pm-3m", "property": "plasma frequency and Fermi velocity", "method": {"name": "r²SCAN", "program": "The DFT code and BoltzTraP2 26.3.1", "known_error": "In our tests on 28 metals, its plasma frequencies missed the measured ones by 13% in the median and were mostly too high, most of all in the magnets Fe and FeSn, at 1.7 and 2.6 times the measured."}, "notes": ["BoltzTraP2 interpolated the bands from 182 irreducible k-points. The sums over the Fermi surface are at 300 K, without spin–orbit coupling. The plasma frequency is Drude's, unscreened. All electrons are taken to have one mean free path λ, which isn't calculated. Correlations that make electrons heavier are left out.", "These are the figures of the magnetic order that is given, and can change much with that order.", "The remaining notes are on the crystal's structure and ground state.", "r²SCAN can give a metal moments that are too large, or that the real one lacks, and can choose the wrong order."], "structure": {"cell": {"a": 4.884}, "sites": [["Y", "3c", 0, 0.5, 0.5], ["Zn", "1a", 0, 0, 0], ["C", "1b", 0.5, 0.5, 0.5]], "relaxed_in": "r²SCAN", "starting_structure": "a calculated one from the Alexandria database"}, "values": {"plasma_frequency_eV": 2.0, "rms_fermi_velocity_1e5_m_per_s": 2.93, "resistivity_times_mean_free_path_1e-16_ohm_m2": 38.6, "spin_polarisation_of_current_percent": -89}, "ground_state": {"method": "r²SCAN", "program": "dft", "energy_above_hull_meV_per_atom": 59, "magnetic_order": "ferromagnetic"}, "notes_on_the_results": {"notes": ["The mean plasma frequency is 0.48 eV for the majority spin and 1.94 eV for the minority spin, which add in squares. In these sums the two spins have 0.05 and 0.37 states per eV and atom, with root-mean-square velocities of 2.03 and 3.04 × 10⁵ m/s. With one relaxation time, the current's spin polarisation is 89%, in favour of the minority spin."]}, "run_times": {"this_property": ["r²SCAN single point with band energies, 2 runs (5 atoms, 686 k-points, spin-polarised): 9 s (bands at 85 k-points) and 20 s (bands at 40 k-points) on 4 vCPUs.", "r²SCAN single point with band energies, 3 runs (5 atoms, 686 k-points, spin-polarised): from 8 s (bands at 320 k-points) to 10 s (bands at 182 k-points) on 16 vCPUs, summing to 26 s.", "BoltzTraP2, band interpolation and Boltzmann transport, 3 runs (5 atoms, 13 bands): from 3 s (40 irreducible k-points) to 4 s (182 irreducible k-points) on 4 vCPUs (AMD EPYC), summing to 11 s.", "Together these used 9.6 vCPU-minutes."]}}